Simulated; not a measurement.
{"formula": "Ni4ZnAl5", "space_group": "P4/mmm", "property": "optical response and colour of a metal", "method": {"name": "r²SCAN", "program": "dft", "known_error": "In our tests on 21 metals, its reflectance near 633 nm missed the measured one by 4 percentage points in the median, but by 19 to 28 in copper, TiN and AuAl₂, and in an earlier test by 38 in VN."}, "notes": ["The spectrum is that of independent particles, without local fields or spin–orbit coupling. The free electrons' damping isn't calculated, but taken as 0.1 eV. The transitions between bands are smeared by 0.1 eV, and their lifetimes, which would smooth peaks and dips, are left out.", "A reflectance is a flat surface's at normal incidence, and the colour is that of its mirror reflection in daylight. They and ε are means over polarisations. The film is free-standing and has that mean ε, and the sunlight is AM1.5G. The sphere is far smaller than the wavelength, and a value for a range is a mean over photon energy.", "The lowest plasmon is taken as the first energy at which ε₁ rises through zero with an ε₂ under 2, or under 5 if that zero is sharp. The strongest peak of energy loss can lie far higher. Over 8 eV ε₁ often grazes zero, so the plasmon can be many eV wide, and another zero could have counted. Its energy hasn't been tested against measurement."], "structure": {"cell": {"a": 2.885, "c": 14.826}, "sites": [["Ni", "2g", 0, 0, 0.2094], ["Ni", "2g", 0, 0, 0.4042], ["Zn", "1a", 0, 0, 0], ["Al", "1d", 0.5, 0.5, 0.5], ["Al", "2h", 0.5, 0.5, 0.1191], ["Al", "2h", 0.5, 0.5, 0.309]], "relaxed_in": "r²SCAN", "starting_structure": "a calculated one from the Alexandria database"}, "values": {"unscreened_plasma_energy_of_free_electrons_eV": 5.87, "least_unscreened_plasma_energy_over_polarisations_eV": 5.39, "polarisation_of_plasmon_and_onset": "across c", "lowest_plasmon_eV": 17.67, "interband_onset_eV": null, "reflectance_percent": {"450 nm": 48, "550 nm": 58, "633 nm": 66, "650 nm": 68}, "permittivity_at_633_nm": {"ε1": -11, "ε2": 15}, "interband_ε2": {"0.5 eV": 73, "0.75 eV": 24, "1 eV": 17, "1.25 eV": 31, "1.5 eV": 31, "2 eV": 15, "3 eV": 12, "5 eV": 8.6}, "plasmonic_quality_−ε1/ε2_at_633_nm": 0.69, "colour_CIELAB": {"L*": 81, "a*": 2, "b*": 10, "C*": 10}, "sunlight_absorbed_by_an_opaque_piece_percent": 34, "daylight_through_a_10_nm_film_percent": 30, "width_of_hyperbolic_range_eV": 0.0, "absorption_of_a_small_sphere_in_water_um2_per_um3": {"400 to 700 nm": 19, "700 to 1350 nm": 4.4}, "mean_interband_ε2_from_800_to_2500_nm": 29}, "ground_state": {"method": "r²SCAN", "program": "dft", "energy_above_hull_meV_per_atom": 83, "magnetic_order": "none"}, "notes_on_the_results": {"notes": ["The free electrons' plasma energy is 5.87 eV (6.1 across c and 5.4 along c). The plasmon is given for light polarised across c, where the crystal conducts best. That polarisation's ε₁ first rises through zero at 3.71 eV, but with an ε₂ of 9.1 that is too damped to count as a plasmon. The lowest zero that is sharp, or has little loss, is the plasmon at 17.67 eV.", "Up to 8 eV, the mean ε₂ of the transitions between bands has local peaks of 36 at 1.4 eV and 13 at 4.4 eV. For light polarised across c, the ε₂ of the transitions between bands is already over 1 at 0.3 eV, the lowest energy that is looked at, so no onset is given. A clear window, in which it stays under 1 just above the plasmon, is looked for only where the plasmon lies under 5 eV.", "At 633 nm, depending on the polarisation, it reflects 63% across c and 72% along c, a contrast of 9 points.", "Between 0.5 and 5 eV, a small sphere of it in water absorbs with its most prominent peak at 3.73 eV, where its cross-section for each volume is 39 μm² per μm³ and ε is −2.2 + 9.7i for the polarisation that absorbs most. By 5 eV that cross-section has risen further, to 62. The sphere's plasmon needs ε₁ near −3.5 and a small ε₂.", "From 2.69 eV to 3.09 eV, ε₁ is negative for one polarisation and positive for another, and that is the widest of several such stretches. But to count as hyperbolic it has to be larger in size than ε₂ in both, and no such range is 0.05 eV wide. Within that stretch it comes nearest at 2.80 eV, where ε is −3.1 + 12i across c and 2.5 + 11i along c."]}, "run_times": {"this_property": ["r²SCAN single point with independent-particle optics (10 atoms, 484 k-points, 242-point k-mesh for the optics, 111 bands, k·p interpolation between the k-points): 95 s on 4 vCPUs (Intel Xeon)."]}}